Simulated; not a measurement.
{"formula": "Mg2In2Te5", "space_group": "P-3m1", "property": "phonon spectrum", "method": {"name": "harmonic phonons by finite displacements in r²SCAN+rVV10", "program": "The DFT code for the forces and phonopy 4.13 for the interpolation, with our own scripts for the force constants and sums", "known_error": "In our tests of r²SCAN on insulators without moments, the highest optical frequency at Γ, without any longitudinal shift, was typically 1.3% from the measured one (91 crystals) and the entropy at 298 K 1.2% (62), with nine in ten within about 6 and 4%, but one soft polar mode was 30% too low."}, "notes": ["The force constants are from frozen waves at 4 distinct wavevectors, on a superlattice that is at least 8 Å across.", "The LO–TO splitting is from Born charges and ε∞ found by perturbation theory with r²SCAN.", "The sums over the modes are given whether or not the crystal survives to each temperature, and leave out anharmonicity and thermal expansion.", "An instability between the calculated wavevectors could be missed, as could a weak one to a uniform strain.", "The Debye temperature is that of a Debye spectrum with the same mean frequency, and can lie far from the usual one, which rests on the sound waves.", "The dispersion's lines are in the reciprocal axes of the conventional cell, and run from Γ up to the wave that doubles the primitive cell. A point with * is interpolated, which is least sure for the lowest branches, and can make a real mode imaginary. At ζ = 0 the longitudinal modes have their shift for that direction. On a superlattice under 10 Å across, a low mode with * can be off by half or more, as one was in our test of HfVGe.", "The values leave out spin–orbit coupling.", "The remaining notes are on the crystal's structure and ground state.", "Without spin–orbit coupling, a narrow gap in r²SCAN+rVV10 of a compound of Sb, Te, Hg or Tl can be too wide as well as too narrow.", "With spin–orbit coupling a gap in r²SCAN+rVV10 is usually too narrow, so it needn't be nearer the real one than the gap without."], "caution": "Some of these results are doubtful; see the notes after them.", "values": {"has_imaginary_modes": false, "highest_frequency_cm-1": 255, "optical_frequencies_at_gamma_cm-1": [23, 23, 24, 24, 40, 40, 48, 48, 48, 89, 127, 130, 140, 140, 140, 140, 189, 189, 200, 200, 205, 212, 218, 253], "frequencies_at_zone_boundary_cm-1": {"A": [11, 11, 16, 16, 21, 27, 27, 40, 40, 41, 48, 48, 91, 126, 133, 140, 140, 140, 140, 189, 189, 200, 200, 212, 212, 235, 253], "L": [38, 41, 44, 44, 49, 52, 58, 65, 68, 75, 84, 89, 105, 130, 132, 140, 142, 154, 157, 162, 168, 192, 196, 197, 200, 208, 255], "M": [38, 40, 42, 43, 49, 55, 61, 64, 65, 76, 84, 89, 104, 129, 133, 140, 142, 154, 157, 162, 168, 192, 196, 197, 200, 208, 255]}, "dispersion_cm-1": {"(ζ, 0, 0)": {"ζ = 0": [0, 0, 0, 23, 23, 24, 24, 40, 40, 48, 48, 56, 89, 127, 130, 140, 140, 140, 148, 189, 200, 200, 205, 212, 218, 229, 253], "ζ = 1/4*": [28, 29, 33, 36, 38, 41, 51, 58, 60, 67, 78, 83, 94, 123, 126, 140, 141, 152, 160, 181, 193, 197, 201, 202, 205, 213, 249], "ζ = 1/2": [38, 40, 42, 43, 49, 55, 61, 64, 65, 76, 84, 89, 104, 129, 133, 140, 142, 154, 157, 162, 168, 192, 196, 197, 200, 208, 255]}, "(ζ, ζ, 0)": {"ζ = 0": [0, 0, 0, 23, 23, 24, 24, 40, 40, 48, 48, 56, 89, 127, 130, 140, 140, 140, 148, 189, 200, 200, 205, 212, 218, 229, 253], "ζ = 1/3*": [39, 39, 48, 48, 64, 68, 68, 73, 76, 81, 90, 92, 92, 126, 126, 148, 148, 150, 151, 159, 159, 195, 195, 201, 211, 211, 229], "ζ = 1/2": [38, 40, 42, 43, 49, 55, 61, 64, 65, 76, 84, 89, 104, 129, 133, 140, 142, 154, 157, 162, 168, 192, 196, 197, 200, 208, 255]}, "(0, 0, ζ)": {"ζ = 0": [0, 0, 0, 23, 23, 24, 24, 40, 40, 48, 48, 48, 89, 127, 133, 140, 140, 140, 140, 189, 189, 200, 200, 212, 212, 235, 253], "ζ = 1/4*": [7, 7, 14, 19, 19, 26, 26, 40, 40, 45, 48, 48, 90, 126, 133, 140, 140, 140, 140, 189, 189, 200, 200, 212, 212, 235, 253], "ζ = 1/2": [11, 11, 16, 16, 21, 27, 27, 40, 40, 41, 48, 48, 91, 126, 133, 140, 140, 140, 140, 189, 189, 200, 200, 212, 212, 235, 253]}}, "density_of_states": {"bin_width_cm-1": 20, "percent_of_modes": [1, 9, 17, 13, 8, 1, 9, 14, 5, 12, 9, 1, 3]}, "mean_frequency_cm-1": 119, "mean_frequency_by_element_cm-1": {"Mg": 185, "In": 116, "Te": 94}, "debye_temperature_of_the_mean_frequency_K": 228, "widest_gap_cm-1": 18, "branch_groups": [{"branches": 13, "range_cm-1": [0, 105], "kinetic_energy_percent": {"Te": 75, "In": 20}}, {"branches": 2, "range_cm-1": [123, 133], "kinetic_energy_percent": {"Te": 92}}, {"branches": 12, "range_cm-1": [140, 255], "kinetic_energy_percent": {"Mg": 43, "Te": 29, "In": 28}}], "zero_point_energy_meV_per_atom": 22.1, "vibrational_free_energy_meV_per_atom": {"50 K": 20, "100 K": 13, "200 K": -16, "298 K": -56, "600 K": -223, "1000 K": -504}, "vibrational_entropy_J_per_K_mol_atoms": {"50 K": 8.7, "100 K": 19.6, "200 K": 34.4, "298 K": 43.9, "600 K": 61.0, "1000 K": 73.6}, "isochoric_heat_capacity_J_per_K_mol_atoms": {"50 K": 11.9, "100 K": 19.1, "200 K": 23.1, "298 K": 24.1, "600 K": 24.7, "1000 K": 24.9}, "isochoric_specific_heat_at_298_K_J_per_g_K": 0.237, "mean_on_site_force_constant_N_per_m": {"Mg": 53, "In": 117, "Te": 86}, "rms_displacement_along_one_axis_at_298_K_Å": {"Mg": 0.156, "In": 0.137, "Te": 0.134}, "rms_displacement_along_one_axis_at_0_K_Å": {"Mg": 0.069, "In": 0.045, "Te": 0.044}, "rms_displacement_by_axis_at_298_K_Å": {"Mg": {"c": 0.153, "perpendicular to c": 0.157}, "In": {"c": 0.142, "perpendicular to c": 0.135}, "Te": {"c": 0.132, "perpendicular to c": 0.135}}}, "structure": {"cell": {"a": 4.343, "c": 17.788}, "sites": [["Mg", "2d", "1/3", "2/3", 0.0967], ["In", "2d", "1/3", "2/3", 0.6706], ["Te", "1a", 0, 0, 0], ["Te", "2d", "1/3", "2/3", 0.4049], ["Te", "2d", "1/3", "2/3", 0.8228]], "relaxed_in": "r²SCAN+rVV10", "starting_structure": "a calculated one, made by putting other elements into a structure from the Materials Project or the Crystallography Open Database and relaxing it with the learned potential PET-OMat"}, "ground_state": {"method": "r²SCAN+rVV10", "program": "dft", "energy_above_hull_meV_per_atom": 20, "magnetic_order": "none"}, "notes_on_the_results": {"notes": ["The optical frequencies at Γ are without the shift of the longitudinal modes, which takes none above the highest.", "The zone's boundary is listed only where a wave doubles the cell. The softest mode there has 77% of its kinetic energy on Te and 15% on In, and moves the atoms mostly perpendicular to c.", "The displacements are rough, since they rest on long waves that slide layers, chains or molecules past one another.", "The remaining notes are on the crystal's structure and ground state.", "The crystal's relaxation moved far from the starting structure."]}, "run_times": {"this_property": ["r²SCAN+rVV10 single point (9 atoms, 288 k-points): 31 s on 4 vCPUs (AMD EPYC).", "r²SCAN+rVV10 single point, 36 runs: from 14 s (9 atoms, 288 k-points) to 59 s (18 atoms, 144 k-points) on 16 vCPUs (AMD EPYC), summing to 22 min.", "r²SCAN DFPT permittivity and Born charges with their ground state (9 atoms, 98 k-points, 300-point k-mesh for the density and further k-points of its own for the field's response): 89 s on 16 vCPUs (AMD EPYC).", "phonopy, phonon spectrum and thermal properties from given force constants (9 atoms): 2 s on 4 vCPUs (AMD EPYC).", "phonopy, phonon density of states from given force constants (9 atoms): 2 s on 4 vCPUs (AMD EPYC).", "phonopy, phonon dispersion from given force constants (9 atoms): 2 s on 4 vCPUs (AMD EPYC).", "Together these used 6.4 vCPU-hours."]}}